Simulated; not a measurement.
{"formula": "La5PtAu2", "space_group": "Pbam", "property": "relaxed structure and formation energy", "method": {"name": "r²SCAN", "program": "our DFT code", "known_error": "On alloys and other crystals with few anions or none in our tests, it missed measured formation enthalpies by 0.05 eV per atom and volumes by 1.5% on average. Its competing phases and elements may have used any of our builds. Put on one zero, their energies agreed within 0.13 meV per atom in nine of ten, but about one magnetic run in fifty ended in another state."}, "notes": ["DFT took every step of the relaxation. No distortion of lower symmetry was looked for, except any that an order of spins or orbitals brings, so the crystal may be unstable against one.", "The values with spin–orbit coupling rest on a further run, with no atom moved. All the others leave it out. In our tests on six compounds, our DFT code and VASP differed by 0.01 eV per atom on average in the coupling's effect on the formation energy.", "The hull is built from a list of measured and predicted phases of these elements, in the same method. Most of those were relaxed by a learned potential and then loosely by DFT, which in a few left the potential's cell as it was.", "In our tests the cohesive energies of 22 transition metals missed by 0.4 eV per atom on average, and a compound carries its elements' errors in proportion.", "The states at the Fermi level are averaged over about 0.1 eV.", "A label such as La1 counts that element's sites, in the structure's order.", "The formation energy is relative to double hcp La, fcc Pt and fcc Au.", "Our list of phases has no other structure of this formula, so none was compared."], "values": {"formation_energy_eV_per_atom": -0.766, "energy_above_hull_meV_per_atom": 43, "cohesive_energy_eV_per_atom": 4.79, "band_gap_eV": 0.0, "states_at_fermi_level_per_eV_per_atom": 1.17, "unenhanced_sommerfeld_coefficient_mJ_per_K2_per_mol_of_atoms": 2.75, "density_g_per_cm3": 8.94, "volume_Å3_per_atom": 29.79, "magnetic_order": "none", "formation_energy_with_spin_orbit_eV_per_atom": -0.782, "band_gap_with_spin_orbit_eV": 0.0, "states_at_fermi_level_with_spin_orbit_per_eV_per_atom": 1.15, "dimensions_of_bonding": 3, "is_polar": false, "nearest_neighbours_Å": {"La–Pt": 2.83, "La–Au": 3.15}, "neighbours": {"La1": "4 Au at 3.17 Å and 8 La (4 at 3.68, 2 at 3.71 and 2 at 3.87 Å)", "La2": "1 Pt at 2.83 Å, 4 Au (2 at 3.34 and 2 at 3.35 Å) and 6 La (3 at 3.71, 1 at 3.87 and 2 at 4.00 Å)", "La3": "2 Pt at 2.99 Å, 3 Au (1 at 3.15, 1 at 3.43 and 1 at 3.64 Å) and 7 La at 3.67 to 4.00 Å", "Pt": "6 La (2 at 2.83 and 4 at 2.99 Å) [octahedron, angles 76 to 104°]", "Au": "9 La at 3.15 to 3.64 Å"}, "lowest_mixture_of_other_formulas": [{"formula": "La7Pt3", "space_group": "P6_3mc", "share_of_atoms": 0.417, "formation_energy_eV_per_atom": -0.844, "structure_is_from": "the Materials Project"}, {"formula": "LaAu", "space_group": "Cmcm", "share_of_atoms": 0.333, "formation_energy_eV_per_atom": -0.9, "structure_is_from": "the Materials Project"}, {"formula": "La2Au", "space_group": "Pnma", "share_of_atoms": 0.25, "formation_energy_eV_per_atom": -0.632, "structure_is_from": "the Materials Project"}], "energy_above_that_mixture_meV_per_atom": 43, "lower_form_from_a_second_start": {"space_group": "Pbam", "cell": {"a": 9.325, "b": 12.463, "c": 4.186}, "sites": [["La", "2a", 0, 0, 0], ["La", "4g", 0.1475, 0.2902, 0], ["La", "4h", 0.1839, 0.5792, 0.5], ["Pt", "2c", 0, 0.5, 0], ["Au", "4h", 0.0733, 0.8224, 0.5]]}}, "structure": {"cell": {"a": 8.422, "b": 12.016, "c": 4.71}, "sites": [["La", "2a", 0, 0, 0], ["La", "4g", 0.1521, 0.2902, 0], ["La", "4h", 0.1846, 0.581, 0.5], ["Pt", "2c", 0, 0.5, 0], ["Au", "4h", 0.0723, 0.8307, 0.5]], "relaxed_in": "r²SCAN", "before_relaxation": {"source": "a calculated one from the Alexandria database", "space_group": "Pbam", "cell": {"a": 8.299, "b": 12.145, "c": 4.744}, "sites": [["La", "2a", 0, 0, 0], ["La", "4g", 0.1516, 0.2895, 0], ["La", "4h", 0.1863, 0.579, 0.5], ["Pt", "2c", 0, 0.5, 0], ["Au", "4h", 0.0747, 0.8304, 0.5]]}}, "notes_on_the_results": {"notes": ["Started from a learned potential's guess instead, DFT relaxes the crystal into another form, with space group Pbam and 30.41 Å³ per atom, which is 5 meV per atom lower, and which the energy above the hull doesn't count.", "Neighbours in that form: La1 has 4 Au at 3.12 Å and 6 La (4 at 3.75 and 2 at 3.87 Å). La2 has 1 Pt at 2.95 Å, 4 Au (2 at 3.25 and 2 at 3.36 Å) and 3 La (2 at 3.71 and 1 at 3.87 Å). La3 has 2 Pt at 2.88 Å (93° apart), 3 Au (1 at 3.20, 1 at 3.83 and 1 at 3.92 Å) and 4 La (2 at 3.71 and 2 at 3.75 Å). Pt has 6 La (4 at 2.88 and 2 at 2.95 Å) [octahedron, angles 87 to 93°]. Au has 9 La (7 at 3.12 to 3.36 and 2 at 3.83 to 3.92 Å).", "The other values and the later notes are of the crystal, and not of that form.", "No lower state came from starting with parallel or opposed spins."]}, "run_times": {"relaxation_and_ground_state": ["The learned potential PET-MAD, first guess at the structure, which DFT may not use (16 atoms): 22 s on 4 vCPUs (AMD EPYC).", "Our DFT code, r²SCAN single point, 5 runs (16 atoms): from 35 s (72 k-points, light settings) to 1.9 min (30 k-points, spin-polarised) on 4 vCPUs (Intel Xeon), summing to 4.9 min.", "Our DFT code, r²SCAN single point, 27 runs: from 11 s to 2.0 min (both of those: 16 atoms, 72 k-points, spin-polarised, light settings) on 16 vCPUs, summing to 13 min.", "Our DFT code, r²SCAN relaxation, 5 runs (16 atoms): from 21 s (36 k-points, spin-polarised, 3 steps) to 2.3 min (84 k-points, spin-polarised, 7 steps) on 16 vCPUs, summing to 5.0 min.", "Our DFT code, r²SCAN single point with band energies (16 atoms, 120 k-points, bands at 108 k-points): 20 s on 16 vCPUs (AMD EPYC).", "Our DFT code, r²SCAN single point with density of states (16 atoms, 54 k-points, 432-point k-mesh for the density of states): 18 s on 16 vCPUs (AMD EPYC).", "Our DFT code, r²SCAN+SOC single point with density of states (16 atoms, 54 k-points, 432-point k-mesh for the density of states): 85 s on 16 vCPUs (AMD EPYC).", "Together these used 5.7 vCPU-hours."]}}